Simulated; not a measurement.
{"formula": "NaCrSnS4", "space_group": "Pm", "property": "band gap", "method": {"name": "HSE06, without phonons or spin–orbit coupling, but for the values that name the coupling", "program": "dft", "known_error": "In our tests on 44 magnetic insulators of 3d metals, HSE06 missed the measured gap, mostly an edge of absorption, by 0.7 eV on average, and was usually too wide."}, "notes": ["Whether the gap is direct is judged in the zone of the magnetic cell, which is twice as large as the crystal's primitive cell and folds its bands.", "HSE06 can open a false gap in a magnetic chalcogenide, pnictide or intermetallic compound of V, Cr, Fe, Co or Ni that is really a metal, or make a real gap far too wide: in one of our tests three times the measured one.", "That is with the moments along c, and is only an estimate, since a magnet's band edges may be other states in the two methods.", "The remaining notes are on the crystal's structure and ground state.", "r²SCAN can choose the wrong magnetic order, or give one to a crystal that really has none."], "caution": "The crystal's structure or ground state is in some doubt; see the notes after the results.", "structure": {"cell": {"a": 6.212, "b": 3.627, "c": 7.22, "beta": 107.78}, "sites": [["Na", "1a", 0, 0, 0], ["Cr", "1a", 0.1444, 0, 0.5112], ["Sn", "1b", 0.6436, 0.5, 0.4997], ["S", "1a", 0.5402, 0, 0.7077], ["S", "1a", 0.7563, 0, 0.2985], ["S", "1b", 0.0587, 0.5, 0.7053], ["S", "1b", 0.224, 0.5, 0.3127]], "relaxed_in": "r²SCAN", "starting_structure": "a calculated one, made by putting other elements into a structure from the Materials Project or the Crystallography Open Database and relaxing it with the learned potential PET-OMat"}, "values": {"band_gap_eV": 1.92, "gap_type": "indirect", "least_direct_gap_eV": 2.28, "band_gap_with_spin_orbit_eV": 1.92}, "ground_state": {"method": "r²SCAN", "program": "dft", "energy_above_hull_meV_per_atom": 7, "band_gap_eV": 1.35, "band_gap_with_spin_orbit_eV": 1.35, "magnetic_order": "antiferromagnetic"}, "notes_on_the_results": {"notes": ["Spin–orbit coupling doesn't change the gap in r²SCAN on this structure, and so is taken not to change HSE06's.", "The remaining notes are on the crystal's structure and ground state.", "The crystal lies 7 meV per atom above another structure of this formula, one from our own calculations in space group P2/m."]}, "run_times": {"this_property": ["HSE06 single point with band energies (14 atoms, 30 k-points, bands at 7 k-points, spin-polarised): 72 s on 16 vCPUs (Intel Xeon)."]}}